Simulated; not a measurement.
{"formula": "ZrCl2", "space_group": "R3m", "property": "spontaneous polarisation and its reversal", "method": {"name": "r²SCAN+rVV10, with a search for a non-polar structure from which the Berry phase could be followed, at 0 K", "program": "The DFT code, with our own scripts for that search", "known_error": "In our tests on eight crystals a second program repeated the reference's energy within about 4 meV per atom, but those references all had sound paths to their crystals, and lay less than 200 meV per atom above them."}, "notes": ["The reference was relaxed with its symmetry held, and is given with its own axes, origin and order of sites.", "References were sought only in the crystal's primitive cell. An antipolar order that needs a larger cell wasn't tried, and could lie far lower, even below the crystal."], "caution": "Some of these results are doubtful; see the notes after them.", "values": {"spontaneous_polarisation_μC_per_cm2": null, "switching_barrier_upper_bound_meV_per_atom": null, "polar_well_depth_upper_bound_meV_per_atom": null, "ideal_switching_field_upper_bound_MV_per_cm": null, "reference_energy_above_the_crystal_meV_per_atom": 144, "reference_structure": {"space_group": "P-3m1", "cell": {"a": 3.311, "c": 6.697}, "sites": [["Zr", "1a", 0, 0, 0], ["Cl", "2d", "1/3", "2/3", 0.2682]]}}, "structure": {"cell": {"a": 3.389, "c": 19.378}, "sites": [["Zr", "3a", 0, 0, 0], ["Cl", "3a", 0, 0, 0.245], ["Cl", "3a", 0, 0, 0.4217]], "relaxed_in": "r²SCAN+rVV10", "starting_structure": "a measured one from the Crystallography Open Database"}, "ground_state": {"method": "r²SCAN+rVV10", "program": "dft", "energy_above_hull_meV_per_atom": 0, "magnetic_order": "none"}, "notes_on_the_results": {"notes": ["No polarisation or barrier is given. The reference is a non-polar structure halfway to the reversed crystal, but it has no gap, or one under 0.15 eV, in r²SCAN+rVV10 (whose gaps are usually too narrow). Each atom is taken straight to a nearby place of its kind in the reversed copy, so routes on which a group turns far, and most on which layers slide, aren't tried.", "With no path to it, a reference this high says little of how firmly the crystal is polar, and no depth is given for the polar well.", "The remaining notes are on the crystal's structure and ground state.", "Learned potentials relaxed some other structures of this formula and put them higher, and DFT didn't calculate them, so one may still be lower.", "At its size, the gap in r²SCAN+rVV10 is typically 20 to 40% too narrow, by our tests, and can be under half the real one."]}, "run_times": {"this_property": ["r²SCAN+rVV10 relaxation (3 atoms, 144 k-points, 12 steps): 11 s on 4 vCPUs (AMD EPYC).", "r²SCAN+rVV10 relaxation, 2 runs (3 atoms, 6 steps): 7 s (576 k-points) and 27 s (3,456 k-points) on 16 vCPUs.", "Together these used 9.8 vCPU-minutes."]}}